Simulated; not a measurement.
{"formula": "Sr5Al2Sb6", "space_group": "Pnma", "property": "point defect", "of": {"defect": "Ge on Sb's site", "site": ["Sb", "8d", 0.1731, 0.5557, 0.1703]}, "method": {"name": "r²SCAN+rVV10 supercell at one k-point, searched from several starting structures in PBEsol, corrected for its size, and set against HSE06's band edges", "program": "VASP 6.6.1, with our DFT code for the band edges and the permittivity, and pydefect 0.10.1 for the correction", "known_error": "Twenty-four acceptors' levels were 0.26 eV from measured ones on average, and mostly too deep, and localised holes were up to 0.8 eV too deep; formation energies were 0.5 eV off for Schottky and Frenkel pairs, nearly all in halides, and a like calculation of neutral oxygen vacancies was 0.8 eV off."}, "notes": ["Charges from +1 to −1 were calculated, in a supercell of 52 atoms whose images lie 10.4 Å apart. There, at one mean-value k-point, away from Γ, VASP relaxed twelve defect structures with PBEsol, and then, with r²SCAN+rVV10, the best at each charge that the defect held. A relaxation stops, often at its first step in the second functional, once it is predicted to gain under 4 meV more in the first or 8 meV in the second, and that gain is counted. One that runs out of steps may have up to 50 meV left. The size correction (after Kumagai and Oba) uses a static permittivity of 16 to 21 by axis. Of three sites it is on the one that is lowest at a charge of −1, by 0.07 and 0.52 eV in PBEsol. Its other charges were started only there, and on another site its levels may differ. Of the five sites that Sb has, only three were calculated.", "Only the nearest neighbours are listed, so longer bonds may be left out.", "The remaining notes are on the crystal's structure and ground state.", "Without spin–orbit coupling, a narrow gap in r²SCAN+rVV10 of a compound of Sb, Te, Hg or Tl can be too wide as well as too narrow."], "caution": "Some of these results are doubtful; see the notes after them.", "structure": {"cell": {"a": 12.142, "b": 10.366, "c": 13.404}, "sites": [["Sr", "4c", 0.1618, 0.25, 0.1862], ["Sr", "8d", 0.0804, 0.0257, 0.763], ["Sr", "8d", 0.1688, 0.0212, 0.4648], ["Al", "4c", 0.3114, 0.25, 0.799], ["Al", "4c", 0.4216, 0.25, 0.5665], ["Sb", "4c", 0.1491, 0.25, 0.9359], ["Sb", "4c", 0.3549, 0.25, 0.3779], ["Sb", "4c", 0.4542, 0.25, 0.1213], ["Sb", "4c", 0.5018, 0.25, 0.9095], ["Sb", "8d", 0.1731, 0.5557, 0.1703]], "relaxed_in": "r²SCAN+rVV10", "starting_structure": "a calculated one from the Materials Project"}, "values": {"host_band_gap_eV": 1.29, "stable_charges": [0, -1], "further_charges_may_be_stable": true, "transition_levels": [{"charges": "0/-1", "above_valence_band_eV": 0.22, "below_conduction_band_eV": 1.07}], "formation_energy_with_fermi_level_at_valence_band_top_eV": {"+1": 1.25, "0": 0.99, "-1": 1.22}, "formation_energy_with_fermi_level_in_mid_gap_eV": 0.57, "growth_for_these_energies": {"favours_the_defect": "most", "chemical_potentials_from_elements_at_0_K_eV": {"Ge": 0.0, "Sb": -0.22}, "in_equilibrium_with": ["elemental Ge", "solid Sr₃Al₂Sb₄ (structure by analogy)", "solid Sr₃AlSb₃ from the Materials Project"]}, "unpaired_electrons": {"0": 1, "-1": 0}}, "ground_state": {"method": "r²SCAN+rVV10", "program": "our DFT code", "energy_above_hull_meV_per_atom": 0, "magnetic_order": "none"}, "notes_on_the_results": {"notes": ["Aligned by the mean electrostatic potential, HSE06's valence-band top lies 0.16 eV below r²SCAN+rVV10's, and its conduction-band bottom 0.08 eV above r²SCAN+rVV10's, whose gap is 1.05 eV with the supercell's settings. These values leave out spin–orbit coupling, which narrows the ground state's gap by 0.07 eV. Unless it is said below, a deep level stays put while those edges move, so its depth changes by that edge's shift.", "At the level (0/−1) the hole is localised on a single Ge (one with 2 Al and 5 Sr neighbours). Its energy is taken from the orbital that it empties, in the distorted cell with that orbital filled, since r²SCAN would spread it out, and moves with the valence-band top from r²SCAN to HSE06. In our tests holes that spread this far over their neighbours came out 0.2 to 0.3 eV too deep in a cell of the usual size. So this acceptor may really be shallow. It isn't known whether the defect can turn positive, since no starting structure put a second hole into the first one's distortion.", "At a charge of −1, it has 2 Al at 2.47 to 2.53 Å and 2 Sr at 3.06 to 3.12 Å, where Sb had 2 Al at 2.66 to 2.70 Å and 2 Sr at 3.18 to 3.22 Å. At a charge of 0 the defect has the localised hole. 45% of its orbital is on one Ge, with 8% on one Sb nearby. The Ge's 2 bonds to Al, of 2.47 to 2.53 Å, lengthen by 0.03 Å, and its 5 bonds to Sr, of 3.06 to 3.85 Å, lengthen by between 0.03 and 0.22 Å.", "At a charge of +1 it or the atoms near it can rearrange, but the best such structure that was found misses being stable by 0.25 eV where it comes nearest: it has 2 Al at 2.52 Å, 1 Sb at 3.04 Å and 1 Sr at 3.37 Å, where Sb had 2 Al at 2.66 to 2.70 Å and 2 Sr at 3.18 to 3.22 Å (of which 1 Sr is now 3.76 Å away), and lies 0.6 Å off the site.", "The following capture's numbers are only for information, and aren't settled, since the carrier is loosely trapped, and in GaN such a one's emission came out 0.8 eV too low. At a charge of 0 the defect can capture an electron from the conduction-band bottom, which frees 1.07 eV. The atoms then move, by 3.0 amu^½ Å in mass-weighted distance, and give 0.23 eV to phonons, so the emission peaks at 0.84 eV. Of that relaxation, 0.07 eV is the correction for the cell's size, mostly for the ions' polarisation beyond it. The motion and its forces are only those within the cell. By the forces that set off that motion, the phonons' mean energy is 21 meV, and so the Huang–Rhys factor is 11. That makes the band 0.17 eV wide at half its height in the cold, and 0.27 eV at 300 K. The two states' parabolas cross 0.76 eV up, which is the classical barrier to capture without light. Any error in HSE06's gap passes into these energies.", "With the Fermi level less than 0.08 eV below the conduction-band bottom its energy is below zero, so it would form until it had pushed the Fermi level back.", "Another form of this crystal is 2 meV per atom lower, so this one may be unstable to a distortion that this supercell can't hold."]}, "run_times": {"this_property": ["Our DFT code, r²SCAN single point, 2 runs (52 atoms): 15 s (8 k-points) and 30 s (24 k-points) on 16 vCPUs (AMD EPYC).", "Our DFT code, r²SCAN single point with band energies, 4 runs (52 atoms): from 29 s (3×3×3 k-mesh, bands at 4 k-points) to 73 s (8 k-points, bands at 43 k-points) on 16 vCPUs (AMD EPYC), summing to 3.2 min.", "Our DFT code, HSE06 single point with band energies (52 atoms, 4 k-points, bands at 2 k-points): 38 min on 32 vCPUs (AMD EPYC).", "Our DFT code, r²SCAN DFPT Γ-point phonons, permittivity and Born charges with their ground state (52 atoms, 3×3×3 k-mesh, further k-points of its own for the field's response): 17 min on 16 vCPUs (AMD EPYC).", "pydefect, finite-size charge corrections, 20 runs: 2 to 5 s each on 4 vCPUs (AMD EPYC), summing to 57 s.", "Its runs, timed or not, include those on the perfect crystal, and any on an element, but not those behind its hull of competing phases."]}}